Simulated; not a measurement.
{"formula": "Co3O4", "space_group": "Fd-3m", "property": "effective masses", "method": {"name": "r²SCAN+U without spin–orbit coupling or phonons, as the bare bands' conductivity masses, averaged over each edge's carriers at 300 K", "program": "The DFT code and BoltzTraP2 26.3.1"}, "notes": ["The distance to the next band is the least at one k-point, among the states within 0.1 eV of the edge.", "The masses are averaged over magnetic domains.", "The moments are held in their order, which a real crystal may have lost at 300 K. Another order, even of nearly the same energy, can halve or double a heavy mass.", "These masses can depend strongly on the U, and with the same U two codes differed by a quarter in one of our tests. Real carriers in such a crystal may hop as small polarons, which are left out.", "The remaining notes are on the crystal's structure and ground state.", "In our tests on oxides, the gap in r²SCAN with a U missed measured ones by 0.5 eV on average, and was about as often too wide as too narrow.", "r²SCAN+U can choose the wrong magnetic order, or give one to a crystal that really has none."], "caution": "Some of these results are doubtful; see the notes after them.", "structure": {"origin_choice": 2, "cell": {"a": 8.084}, "sites": [["Co", "8a", 0.125, 0.125, 0.125], ["Co", "16d", 0.5, 0.5, 0.5], ["O", "32e", 0.2639, 0.2639, 0.2639]], "relaxed_in": "r²SCAN+U (U = 2.3 eV on Co)", "starting_structure": "a measured one from the Crystallography Open Database"}, "values": {"electron_mass_mₑ": 1.1, "electron_density_of_states_mass_mₑ": 3.2, "effective_density_of_conduction_states_at_300_K_per_cm3": 1.4e+20, "distance_to_the_next_conduction_band_of_its_spin_eV": 0.0, "hole_mass_mₑ": 5.0, "hole_density_of_states_mass_mₑ": 11, "effective_density_of_valence_states_at_300_K_per_cm3": 9e+20, "distance_to_the_next_valence_band_of_its_spin_eV": 0.0}, "ground_state": {"method": "r²SCAN+U", "program": "dft", "energy_above_hull_meV_per_atom": 0, "magnetic_order": "antiferromagnetic"}, "notes_on_the_results": {"notes": ["The magnetic cell is twice as large as the crystal's primitive cell. That folds the bands, so the next band can be the same one, brought from another wavevector."], "on_the_method": {"known_error": "We have no test on magnets or on bands as narrow as its holes', whose masses depend strongly on the functional and the U, and whose real carriers often hop as small polarons."}}, "run_times": {"this_property": ["r²SCAN+U single point with band energies, 7 runs (28 atoms, 256 k-points, spin-polarised): from 64 s (bands at 176 k-points) to 1.9 min (bands at 251 k-points) on 16 vCPUs (AMD EPYC), summing to 8.9 min.", "BoltzTraP2, band interpolation and Boltzmann transport (28 atoms, 28 bands, 419 irreducible k-points): 11 s on 4 vCPUs (Intel Xeon).", "Together these used 2.4 vCPU-hours."]}}